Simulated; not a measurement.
{"formula": "Sr2Rh2Sn", "space_group": "C2/c", "property": "optical response and colour of a metal", "method": {"name": "r²SCAN", "program": "dft", "known_error": "In our tests on 21 metals, its reflectance near 633 nm missed the measured one by 4 percentage points in the median, but by 19 to 28 in copper, TiN and AuAl₂, and in an earlier test by 38 in VN."}, "notes": ["The spectrum is that of independent particles, without local fields or spin–orbit coupling. The free electrons' damping isn't calculated, but taken as 0.1 eV. The transitions between bands are smeared by 0.1 eV, and their lifetimes, which would smooth peaks and dips, are left out.", "A reflectance is a flat surface's at normal incidence, and the colour is that of its mirror reflection in daylight. They and ε are means over polarisations. The film is free-standing and has that mean ε, and the sunlight is AM1.5G. The sphere is far smaller than the wavelength, and a value for a range is a mean over photon energy.", "The lowest plasmon is taken as the first energy at which ε₁ rises through zero with an ε₂ under 2, or under 5 if that zero is sharp. The strongest peak of energy loss can lie far higher. Over 8 eV ε₁ often grazes zero, so the plasmon can be many eV wide, and another zero could have counted. Its energy hasn't been tested against measurement."], "structure": {"cell": {"a": 10.276, "b": 6.081, "c": 8.066, "beta": 103.13}, "sites": [["Sr", "8f", 0.146, 0.1366, 0.1439], ["Rh", "8f", 0.1394, 0.3532, 0.5061], ["Sn", "4e", 0, 0.6038, 0.25]], "relaxed_in": "r²SCAN", "starting_structure": "a calculated one from the Alexandria database"}, "values": {"unscreened_plasma_energy_of_free_electrons_eV": 2.49, "least_unscreened_plasma_energy_over_polarisations_eV": 1.71, "polarisation_of_plasmon_and_onset": "in the direction in which the crystal conducts best", "lowest_plasmon_eV": 11.25, "interband_onset_eV": null, "reflectance_percent": {"450 nm": 49, "550 nm": 53, "633 nm": 55, "650 nm": 55}, "permittivity_at_633_nm": {"ε1": -2.7, "ε2": 19}, "interband_ε2": {"0.5 eV": 36, "0.75 eV": 30, "1 eV": 26, "1.25 eV": 24, "1.5 eV": 22, "2 eV": 18, "3 eV": 8.4, "5 eV": 4.1}, "plasmonic_quality_−ε1/ε2_at_633_nm": 0.14, "colour_CIELAB": {"L*": 78, "a*": 0, "b*": 5, "C*": 5}, "sunlight_absorbed_by_an_opaque_piece_percent": 47, "daylight_through_a_10_nm_film_percent": 29, "width_of_hyperbolic_range_eV": 0.0, "absorption_of_a_small_sphere_in_water_um2_per_um3": {"400 to 700 nm": 21, "700 to 1350 nm": 5.1}, "mean_interband_ε2_from_800_to_2500_nm": 27}, "ground_state": {"method": "r²SCAN", "program": "dft", "energy_above_hull_meV_per_atom": 0, "magnetic_order": "none"}, "notes_on_the_results": {"notes": ["The free electrons' plasma energy is 2.49 eV (3.4 at 30° from a, 2.0 along b and 1.7 at 43° from c). The plasmon is given for light polarised in the direction in which the crystal conducts best. That polarisation's ε₁ first rises through zero at 6.24 eV, but with an ε₂ of 3.2 that is too damped to count as a plasmon. With such a loss a zero counts only if its width is under a fifth of its energy, and this one's width is 4.33 eV. The lowest zero that is sharp, or has little loss, is the plasmon at 11.25 eV.", "Up to 8 eV, the mean ε₂ of the transitions between bands has a local peak of 11 at 3.6 eV. For light polarised in the direction in which the crystal conducts best, the ε₂ of the transitions between bands is already over 1 at 0.3 eV, the lowest energy that is looked at, so no onset is given. A clear window, in which it stays under 1 just above the plasmon, is looked for only where the plasmon lies under 5 eV.", "At 633 nm, by axis, ε is −9.6 + 21i at 16° from c, −1.4 + 21i at 29° from a and 3.0 + 15i along b. Depending on the polarisation, the reflectance runs from 46 to 64%, a contrast of 18 points.", "The absorption of a small sphere of it in water has no strong, clear peak between 0.5 and 5 eV, but rises to 90 μm² per μm³ by 5 eV. The sphere's plasmon needs ε₁ near −3.5 and a small ε₂.", "From 0.3 eV, the lowest energy that is looked at, to 3.59 eV, ε₁ is negative for one polarisation and positive for another, and that is the widest of several such stretches. But to count as hyperbolic it has to be larger in size than ε₂ in both, and no such range is 0.05 eV wide. Within that stretch it comes nearest at 0.34 eV, where ε is −64 + 88i at 29° from a and 25 + 34i at 42° from c."]}, "run_times": {"this_property": ["r²SCAN single point with independent-particle optics (10 atoms, 240 k-points, 178 bands, k·p interpolation between the k-points): 4.3 min on 4 vCPUs (AMD EPYC)."]}}